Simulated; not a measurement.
{"formula": "Zr2Ni2Ga", "space_group": "Immm", "property": "Bader charges", "method": {"name": "r²SCAN, with Bader's analysis of the density", "program": "our DFT code", "known_error": "In our tests on over 100 crystals, our DFT code's and VASP's mean charges of an element differed by 0.01 e in the median, and by about 0.3 e at most, in perchlorates, where our DFT code's match a calculation with all the electrons."}, "notes": ["A Bader charge is not an oxidation state: in a salt it's usually smaller, and in an alloy it also counts how the atoms share the space.", "Our own script averages the atoms' charges, and gives any maximum of the density on a bond between two like atoms of a non-metal or metalloid to those atoms.", "Electrons between the atoms, as in an electride, count as an atom's unless the density has a maximum there."], "caution": "The crystal's structure or ground state is in some doubt; see the notes after the results.", "values": {"mean_charges_e": {"Zr": 1.42, "Ni": -1.16, "Ga": -0.54}, "mean_basin_volumes_Å3": {"Zr": 15.0, "Ni": 16.4, "Ga": 17.0}}, "structure": {"cell": {"a": 3.957, "b": 5.147, "c": 7.831}, "sites": [["Zr", "4i", 0, 0, 0.2969], ["Ni", "4g", 0, 0.27, 0], ["Ga", "2b", 0, 0.5, 0.5]], "relaxed_in": "r²SCAN", "starting_structure": "a calculated one from the Alexandria database"}, "ground_state": {"method": "r²SCAN", "program": "our DFT code", "energy_above_hull_meV_per_atom": 40, "magnetic_order": "none"}, "notes_on_the_results": {"notes": ["The remaining notes are on the crystal's structure and ground state.", "Another structure of this formula, one built by analogy with a form of Zr₂Ni₂In, in space group P4/mbm, lies 15 meV per atom below the crystal."]}, "run_times": {"this_property": ["Our DFT code, r²SCAN single point with Bader charges (5 atoms, 1,200 k-points): 35 s on 4 vCPUs (Intel Xeon)."]}}